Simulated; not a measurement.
{"formula": "Sc3Zr", "space_group": "Pmm2", "property": "magnetic ground state among collinear orders", "method": {"name": "r²SCAN", "program": "dft", "known_error": "On metals with no moment on V to Ni or in an f shell in our tests, it told rightly whether a magnet has a net moment or is an antiferromagnet in 4 of 7, gave moments to 7 of 18 that have no magnetic order, and made weak magnets' moments several times too large. Its competing phases and elements may have used any of our builds. Put on one zero, their energies agreed within 0.13 meV per atom in nine of ten, but about one magnetic run in fifty ended in another state."}, "notes": ["The moments are spins alone, and a site's is that within a sphere whose radius is about 0.4 of its atom's shortest bond.", "A label such as Sc1 counts that element's sites, in the structure's order.", "r²SCAN can give a metal moments that are too large, or that the real one lacks, and can choose the wrong order."], "caution": "Some of these results are doubtful; see the notes after them.", "structure": {"cell": {"a": 3.277, "b": 5.188, "c": 5.724}, "sites": [["Sc", "1a", 0, 0, 0], ["Sc", "1b", 0, 0.5, 0.3331], ["Sc", "1c", 0.5, 0, 0.509], ["Zr", "1d", 0.5, 0.5, 0.8383]], "relaxed_in": "r²SCAN", "starting_structure": "a calculated one from the Alexandria database"}, "values": {"magnetic_order": "antiferromagnetic", "kind_of_order_is_decided_in_this_method": true, "net_moment_μB_per_formula_unit": 0.0, "site_moments_μB": {"Sc1": [0.16, -0.16], "Sc3": [0.32, -0.32]}, "list_of_orders": [{"order": "the ground state's order (spins opposed in all of the Sc1–Sc3 pairs at 3.25 Å, none of the Sc1–Sc1 pairs at 3.28 Å and all at 5.19 Å)", "energy_meV_per_magnetic_atom": -8.7}, {"order": "spins opposed in none of the Sc1–Sc3 pairs at 3.25 Å, none of the Sc1–Sc1 pairs at 3.28 Å and all at 5.19 Å", "energy_meV_per_magnetic_atom": -2.4}, {"order": "parallel spins", "energy_meV_per_magnetic_atom": 0}]}, "ground_state": {"method": "r²SCAN", "program": "dft", "energy_above_hull_meV_per_atom": 26}, "notes_on_the_results": {"notes": ["By their coarse meshes of k-points, the list's energies can be several meV off.", "Spins are parallel out to 3.28 Å, and opposed in all of the Sc3–Sc3 pairs at 5.19 Å and in all at 5.72 Å. That leaves out the Sc atoms with smaller moments. The spins form alternating (011) layers, 3.8 Å apart.", "This is the lowest state found from 19 collinear starts. The list's distances and energies, per magnetic atom, are from rougher runs with fewer k-points, on the structure relaxed from parallel spins. With the full k-points, and relaxed only where that promised a gain, this state lies 10.1 meV per magnetic atom below parallel spins. Relaxing this order promised next to no gain, so its structure is the one to which the parallel start relaxed. The list leaves out further states, from +0.2 up. The atoms that count as magnetic here are 1/3 of the Sc."]}}